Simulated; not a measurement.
{"formula": "La2Cu3Si", "space_group": "Fmmm", "property": "optical response and colour of a metal", "method": {"name": "r²SCAN", "program": "dft", "known_error": "In our tests on 21 metals, its reflectance near 633 nm missed the measured one by 4 percentage points in the median, but by 19 to 28 in copper, TiN and AuAl₂, and in an earlier test by 38 in VN."}, "notes": ["The spectrum is that of independent particles, without local fields or spin–orbit coupling. The free electrons' damping isn't calculated, but taken as 0.1 eV. The transitions between bands are smeared by 0.1 eV, and their lifetimes, which would smooth peaks and dips, are left out.", "A reflectance is a flat surface's at normal incidence, and the colour is that of its mirror reflection in daylight. They and ε are means over polarisations. The film is free-standing and has that mean ε, and the sunlight is AM1.5G. The sphere is far smaller than the wavelength, and a value for a range is a mean over photon energy.", "r²SCAN puts the filled d bands of Cu too high, so any transitions from them begin too low, in a true metal by some tenths of an eV. r²SCAN misplaces the f levels of La, so the transitions from or to them are unreliable.", "The lowest plasmon is taken as the first energy at which ε₁ rises through zero with an ε₂ under 2, or under 5 if that zero is sharp. The strongest peak of energy loss can lie far higher. Over 8 eV ε₁ often grazes zero, so the plasmon can be many eV wide, and another zero could have counted. Its energy hasn't been tested against measurement."], "structure": {"cell": {"a": 8.102, "b": 8.56, "c": 14.677}, "sites": [["La", "8f", 0.25, 0.25, 0.25], ["La", "8g", 0.2369, 0, 0], ["Cu", "8i", 0, 0, 0.1709], ["Cu", "16m", 0, 0.2438, 0.415], ["Si", "8i", 0, 0, 0.3356]], "relaxed_in": "r²SCAN", "starting_structure": "a calculated one from the Alexandria database"}, "values": {"unscreened_plasma_energy_of_free_electrons_eV": 2.98, "least_unscreened_plasma_energy_over_polarisations_eV": 2.52, "polarisation_of_plasmon_and_onset": "along b", "lowest_plasmon_eV": 12.62, "interband_onset_eV": null, "reflectance_percent": {"450 nm": 41, "550 nm": 55, "633 nm": 62, "650 nm": 62}, "permittivity_at_633_nm": {"ε1": -7.8, "ε2": 15}, "interband_ε2": {"0.5 eV": 72, "0.75 eV": 57, "1 eV": 42, "1.25 eV": 25, "1.5 eV": 19, "2 eV": 14, "3 eV": 9.1, "5 eV": 7.2}, "plasmonic_quality_−ε1/ε2_at_633_nm": 0.52, "colour_CIELAB": {"L*": 79, "a*": 4, "b*": 14, "C*": 14}, "sunlight_absorbed_by_an_opaque_piece_percent": 40, "daylight_through_a_10_nm_film_percent": 38, "width_of_hyperbolic_range_eV": 0.0, "absorption_of_a_small_sphere_in_water_um2_per_um3": {"400 to 700 nm": 24, "700 to 1350 nm": 5.6}, "mean_interband_ε2_from_800_to_2500_nm": 41}, "ground_state": {"method": "r²SCAN", "program": "dft", "energy_above_hull_meV_per_atom": 41, "magnetic_order": "none"}, "notes_on_the_results": {"notes": ["The free electrons' plasma energy is 2.98 eV (2.5 along a, 3.4 along b and 2.9 along c). The plasmon is given for light polarised along b, where the crystal conducts best. That polarisation's ε₁ first rises through zero at 4.26 eV, but with an ε₂ of 5.1 that is too damped to count as a plasmon. The lowest zero that is sharp, or has little loss, is the plasmon at 12.62 eV.", "Up to 8 eV, the mean ε₂ of the transitions between bands has a local peak of 8.4 at 5.3 eV. For light polarised along b, the ε₂ of the transitions between bands is already over 1 at 0.3 eV, the lowest energy that is looked at, so no onset is given. A clear window, in which it stays under 1 just above the plasmon, is looked for only where the plasmon lies under 5 eV.", "At 633 nm, depending on the polarisation, it reflects 65% along a, 60% along b and 61% along c, a contrast of 5 points.", "Between 0.5 and 5 eV, a small sphere of it in water absorbs with its most prominent peak at 4.36 eV, where its cross-section for each volume is 62 μm² per μm³ and ε is −1.4 + 6.4i for the polarisation that absorbs most. The sphere's plasmon needs ε₁ near −3.5 and a small ε₂.", "From 2.47 eV to 3.95 eV, ε₁ is negative for one polarisation and positive for another, and that is the widest of several such stretches. But to count as hyperbolic it has to be larger in size than ε₂ in both, and no such range is 0.05 eV wide. Within that stretch it comes nearest at 3.12 eV, where ε is 3.4 + 9.5i along a, −2.5 + 7.8i along b and −3.0 + 8.4i along c."]}, "run_times": {"this_property": ["r²SCAN single point with independent-particle optics (12 atoms, 243 k-points, 205 bands, k·p interpolation between the k-points): 4.0 min on 4 vCPUs (AMD EPYC)."]}}